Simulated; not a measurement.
{"formula": "Ga2CrS4", "space_group": "P-1", "property": "shifts of the vibrations at Γ with pressure", "method": {"name": "harmonic modes at Γ, from force constants by displacements in r²SCAN+rVV10, in cells with 1% less and more volume, with the shape and atoms relaxed, in the same magnetic order", "program": "The DFT code, with our own scripts for the modes and their slopes", "known_error": "We haven't tested a magnet's slopes against measurement, but in 14 insulators without moments, half of 62 measured slopes, all under 10 cm⁻¹ per GPa, were met within 0.4."}, "notes": ["A Grüneisen parameter is −d ln ν/d ln V, and a slope is that times the frequency over the bulk modulus, both at zero pressure and 0 K.", "Under 50 cm⁻¹ neither a Grüneisen parameter nor a slope counts as a value, since a small error in the forces can change them much.", "In our tests, two codes' Grüneisen parameters differed by up to 0.15 for lines above 170 cm⁻¹, and mostly by up to 0.4 for those from 90 to 150, and none under 90 was compared. For a line near 90 cm⁻¹ that pressure softens fast, they were −5.9 and −4.4.", "Polar modes are taken at their transverse frequencies.", "The cell's angles change too, so the axes' changes needn't add up to the volume's.", "The remaining notes are on the crystal's structure and ground state.", "The crystal's structure is within 0.1 Å of space group C2/m.", "r²SCAN+rVV10 can choose the wrong magnetic order, or give one to a crystal that really has none."], "caution": "The crystal's structure or ground state is in some doubt; see the notes after the results.", "values": {"highest_mode_slope_cm-1_per_GPa": 3.1, "highest_mode_gruneisen_parameter": 0.28, "least_gruneisen_parameter_of_modes_from_50_cm-1": -0.2, "modes": [{"frequency_cm-1": 41, "symmetry": "Au", "allowed_in": "infrared", "gruneisen_parameter": null, "slope_cm-1_per_GPa": null, "kinetic_energy_and_motion": "S 39%, Cr 36%, Ga 25%"}, {"frequency_cm-1": 41, "symmetry": "Ag", "allowed_in": "Raman", "gruneisen_parameter": null, "slope_cm-1_per_GPa": null, "kinetic_energy_and_motion": "Ga 70%, S 30%"}, {"frequency_cm-1": 46, "symmetry": "Ag", "allowed_in": "Raman", "gruneisen_parameter": null, "slope_cm-1_per_GPa": null, "kinetic_energy_and_motion": "Ga 70%, S 30%"}, {"frequency_cm-1": 71, "symmetry": "Au", "allowed_in": "infrared", "gruneisen_parameter": -0.2, "slope_cm-1_per_GPa": -0.5, "kinetic_energy_and_motion": "S 39%, Cr 35%, Ga 27%"}, {"frequency_cm-1": 110, "symmetry": "Ag", "allowed_in": "Raman", "gruneisen_parameter": 2.0, "slope_cm-1_per_GPa": 5.9, "kinetic_energy_and_motion": "Ga 53%, S 47%"}, {"frequency_cm-1": 180, "symmetry": "Ag", "allowed_in": "Raman", "gruneisen_parameter": 0.86, "slope_cm-1_per_GPa": 4.1, "kinetic_energy_and_motion": "S 96%"}, {"frequency_cm-1": 182, "symmetry": "Au", "allowed_in": "infrared", "gruneisen_parameter": 0.71, "slope_cm-1_per_GPa": 3.5, "kinetic_energy_and_motion": "Cr 65%, S 29%"}, {"frequency_cm-1": 226, "symmetry": "Ag", "allowed_in": "Raman", "gruneisen_parameter": 0.39, "slope_cm-1_per_GPa": 2.4, "kinetic_energy_and_motion": "S 98%"}, {"frequency_cm-1": 242, "symmetry": "Au", "allowed_in": "infrared", "gruneisen_parameter": 0.67, "slope_cm-1_per_GPa": 4.3, "kinetic_energy_and_motion": "S 61%, Cr 39%"}, {"frequency_cm-1": 279, "symmetry": "Au", "allowed_in": "infrared", "gruneisen_parameter": 0.85, "slope_cm-1_per_GPa": 6.3, "kinetic_energy_and_motion": "S 68%, Ga 30%; stretches Ga–S"}, {"frequency_cm-1": 280, "symmetry": "Ag", "allowed_in": "Raman", "gruneisen_parameter": 0.95, "slope_cm-1_per_GPa": 7.1, "kinetic_energy_and_motion": "S 72%, Ga 28%; stretches Ga–S"}, {"frequency_cm-1": 286, "symmetry": "Au", "allowed_in": "infrared", "gruneisen_parameter": 0.63, "slope_cm-1_per_GPa": 4.8, "kinetic_energy_and_motion": "S 68%, Ga 29%; stretches Ga–S"}, {"frequency_cm-1": 291, "symmetry": "Ag", "allowed_in": "Raman", "gruneisen_parameter": 0.71, "slope_cm-1_per_GPa": 5.5, "kinetic_energy_and_motion": "S 73%, Ga 27%; stretches Ga–S"}, {"frequency_cm-1": 311, "symmetry": "Ag", "allowed_in": "Raman", "gruneisen_parameter": 0.69, "slope_cm-1_per_GPa": 5.7, "kinetic_energy_and_motion": "S 81%, Ga 19%"}, {"frequency_cm-1": 314, "symmetry": "Au", "allowed_in": "infrared", "gruneisen_parameter": 0.46, "slope_cm-1_per_GPa": 3.9, "kinetic_energy_and_motion": "S 53%, Ga 30%, Cr 17%"}, {"frequency_cm-1": 318, "symmetry": "Au", "allowed_in": "infrared", "gruneisen_parameter": 0.48, "slope_cm-1_per_GPa": 4.0, "kinetic_energy_and_motion": "S 53%, Cr 46%"}, {"frequency_cm-1": 404, "symmetry": "Au", "allowed_in": "infrared", "gruneisen_parameter": 0.29, "slope_cm-1_per_GPa": 3.1, "kinetic_energy_and_motion": "S 70%, Ga 21%; stretches Ga–S"}, {"frequency_cm-1": 418, "symmetry": "Ag", "allowed_in": "Raman", "gruneisen_parameter": 0.28, "slope_cm-1_per_GPa": 3.1, "kinetic_energy_and_motion": "S 75%, Ga 25%; stretches Ga–S"}], "bulk_modulus_GPa": 38, "percent_change_of_axes_for_1_percent_of_volume": {"a": 0.18, "b": 0.23, "c": 0.57}}, "structure": {"cell": {"a": 3.61, "b": 3.656, "c": 12.233, "alpha": 93.98, "beta": 90.06, "gamma": 119.01}, "sites": [["Ga", "2i", 0.3655, 0.73, 0.7122], ["Cr", "1a", 0, 0, 0], ["S", "2i", 0.3135, 0.6326, 0.3703], ["S", "2i", 0.3378, 0.6689, 0.8912]], "relaxed_in": "r²SCAN+rVV10", "starting_structure": "a calculated one from the Materials Project"}, "ground_state": {"method": "r²SCAN+rVV10", "program": "dft", "energy_above_hull_meV_per_atom": 62, "magnetic_order": "antiferromagnetic", "kind_of_order_is_decided_in_this_method": false}, "notes_on_the_results": {"notes": ["A separate calculation of its harmonic spectrum, by frozen waves, found no imaginary mode at its own wavevectors.", "The remaining notes are on the crystal's structure and ground state.", "The crystal's relaxation began in space group P-3m1 with 7 atoms in the primitive cell, and didn't keep that symmetry.", "Learned potentials relaxed some other structures of this formula and put them higher, and DFT didn't calculate them, so one may still be lower.", "The magnetic order is undecided, since the states that were compared may fill their orbitals differently.", "Calculated moments can open a gap as narrow as this crystal's in one that is really a metal, as r²SCAN's do in TaSe₂, though a real gap may also be wider."]}, "run_times": {"this_property": ["r²SCAN+rVV10 relaxation in a fixed cell, 11 runs (14 atoms, 150 k-points, spin-polarised): from 16 s (1 step) to 35 s (5 steps) on 16 vCPUs (AMD EPYC), summing to 5.0 min.", "r²SCAN+rVV10 finite-difference Γ-point phonons with their ground state, 4 runs (14 atoms, spin-polarised): from 5.8 min (150 k-points) to 27 min (576 k-points) on 16 vCPUs (AMD EPYC), summing to 75 min.", "Together these used 21 vCPU-hours."]}}